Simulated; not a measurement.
{"formula": "ZrTaN", "space_group": "P4/nmm", "property": "electron–phonon coupling and superconductivity", "method": {"name": "Harmonic phonons and their coupling to the electrons by linear response in r²SCAN, without spin–orbit coupling, and then the isotropic Eliashberg equations, with an assumed μ* of 0.13, the conventional value (arXiv:cond-mat/9604124), which we take at the phonons' root mean square energy", "program": "dft", "known_error": "In our tests on 39 superconductors it gave 0.3 to 5.5 times the measured transition temperature, and typically 1.3 times, on 20 its λ was typically 1.5 times the value inferred from experiment, and a few metals that hardly superconduct, or don't, got transitions of up to 12 K."}, "notes": ["The mesh of phonons stands for a supercell 12 Å wide. The electrons' smearing of 0.4 eV, with which the phonons were calculated, can hide a weak charge-density wave. For the sums over the Fermi surface, the phonons and their coupling were interpolated onto a much denser mesh.", "Spin–orbit coupling is left out, which may matter with Ta.", "Our own script gets the gap at 0 K, which is Δ and not 2Δ, from the isotropic transition by Mitrović's fit, the coherence length from that gap, and the penetration depth from λ and the plasma energy, as means over directions for a crystal without defects."], "structure": {"origin_choice": 2, "cell": {"a": 3.34, "c": 7.779}, "sites": [["Zr", "2c", 0.25, 0.25, 0.1442], ["Ta", "2c", 0.25, 0.25, 0.5878], ["N", "2c", 0.25, 0.25, 0.859]], "relaxed_in": "r²SCAN", "starting_structure": "a calculated one from the Alexandria database"}, "values": {"electron_phonon_coupling_lambda": 0.52, "lambda_by_the_element_that_moves": {"Zr": 0.18, "Ta": 0.21, "N": 0.12}, "three_lowest_branches_share_of_lambda_percent": 27, "most_strongly_coupled_share_of_the_zone_that_gives_half_of_lambda_percent": 39, "superconducting_temperature_K": 1.9, "superconducting_temperature_at_other_mu_star_K": {"0.10": 3.2, "0.16": 1.1}, "superconducting_temperature_anisotropic_K": 4.7, "superconducting_temperature_by_mcmillans_formula_K": 2.3, "superconducting_temperature_by_allen_and_dynes_formula_K": 2.4, "superconducting_gap_meV": 0.29, "gap_spread_percent": 180, "london_penetration_depth_nm": 46, "coherence_length_nm": 280, "sommerfeld_coefficient_with_phonon_enhancement_mJ_per_K2_per_mol_of_formula_units": 4.6, "states_of_both_spins_at_fermi_level_per_eV_per_atom": 0.43, "plasma_energy_eV": 5.3, "root_mean_square_fermi_speed_1e6_m_per_s": 0.6, "coupling_weighted_logarithmic_mean_phonon_energy_meV": 23, "coupling_weighted_root_mean_square_phonon_energy_meV": 33, "lambda_times_mean_square_phonon_energy_meV2": 560, "phonon_energy_below_which_half_of_lambda_lies_meV": 21, "highest_phonon_energy_meV": 72}, "ground_state": {"method": "r²SCAN", "program": "dft", "energy_above_hull_meV_per_atom": 33, "magnetic_order": "none"}, "notes_on_the_results": {"notes": ["The anisotropic transition temperature is from equations that let the gap vary over the Fermi surface, and follow the density of states away from the Fermi level. At a quarter of that temperature, the middle 90% of the states at the Fermi level have gaps of 0.20 to 1.00 meV, a spread of 176% of their mean.", "With an eighth of the points on the mesh for the Fermi surface, λ comes out 2% lower, and the transition 0.1 K lower. The full mesh's density of states is within 3% of the converged one. The phonons' own mesh wasn't refined. At q = (0, 0, 0.5), q = (0.5, 0, 0.5) and q = (0.5, 0.5, 0.5) in the reciprocal axes of the cell that is given, where a distortion would double the primitive cell, the phonons are merely interpolated, so an instability there could be missed."]}, "run_times": {"this_property": ["r²SCAN single point, 2 runs (6 atoms): 4 s (100 k-points) and 9 s (968 k-points) on 4 vCPUs (Intel Xeon).", "r²SCAN relaxation (6 atoms, 432 k-points, 3 steps): 5 s on 4 vCPUs (AMD EPYC 9R45).", "r²SCAN DFPT electron–phonon coupling with its ground state, Boltzmann resistivity and Eliashberg equations (6 atoms, 432 k-points, 16-point q-mesh, 8,192-point fine k- and q-mesh): 19 min on 16 vCPUs (AMD EPYC).", "Together these used 5.0 vCPU-hours."]}}